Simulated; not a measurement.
{"formula": "SrRhSi2", "space_group": "P2_1/m", "property": "surface energy and work function", "of": {"face": "(1 0 0)", "termination": "Sr, with Si at 0.39 Å beneath it as cut"}, "method": {"name": "r²SCAN on a slab", "program": "dft", "known_error": "In our r²SCAN tests, work functions were 0.2 eV too low on average and up to 0.7 (37 faces of 16 crystals), and five elements' mean surface energies within 21% of measurement; compounds' are untested."}, "notes": ["The surface stress is rough: in our test on one face of a metal, it went from 0.8 to 1.9 N/m with the mesh and the thickness.", "The cut breaks 23.5 Sr–Si (3.10 to 3.30 Å), 5.9 Rh–Si (2.49 Å), 5.9 Si–Si (2.59 Å) and 5.9 Sr–Sr (3.83 Å) bonds per nm², for the two new faces together.", "The slab is bare and stoichiometric. A learned potential (PET-OMat) chose its cut and starting positions, from which r²SCAN relaxed it. A reconstruction may have been missed, and no other thickness was tried."], "structure": {"cell": {"a": 4.625, "b": 4.05, "c": 8.422, "beta": 101.87}, "sites": [["Sr", "2e", 0.0812, 0.25, 0.1971], ["Rh", "2e", 0.3773, 0.25, 0.6095], ["Si", "2e", 0.4719, 0.25, 0.912], ["Si", "2e", 0.8317, 0.25, 0.5124]], "relaxed_in": "r²SCAN", "starting_structure": "a calculated one from the Alexandria database", "slab": {"atoms": 24, "thickness_A": 13.6, "surface_cell": {"a": 4.05, "b": 8.42, "gamma": 90.0}}}, "values": {"surface_energy_J_per_m2": 0.96, "work_function_eV": 2.28, "tensile_surface_stress_averaged_over_directions_N_per_m": 1.1, "outer_atoms_move_out_from_slab_middle_A": {"Sr": -0.11}}, "ground_state": {"method": "r²SCAN", "program": "dft", "energy_above_hull_meV_per_atom": 18, "magnetic_order": "none"}, "run_times": {"this_property": ["The learned potential PET-OMat, first guess at the structure, which DFT may not use (8 atoms): 8 s on 4 vCPUs (Intel Xeon).", "The learned potential PET-OMat, screening and relaxations of candidate slabs, 3 runs (at most 112 atoms): from 36 s (1 face) to 3.4 min (15 faces) on 16 vCPUs (AMD EPYC), summing to 4.7 min.", "r²SCAN relaxation in a fixed cell, 2 runs (cell with vacuum): 18 s (24 atoms, 45 k-points, 5 steps) and 47 s (32 atoms, 36 k-points, 9 steps) on 16 vCPUs (AMD EPYC).", "r²SCAN relaxation in a fixed cell (24 atoms, 45 k-points, cell with vacuum, 5 steps): 40 s on 4 vCPUs (AMD EPYC 9R45).", "r²SCAN single point, 2 runs: 32 s (8 atoms, 1,470 k-points) and 80 s (24 atoms, 98 k-points, cell with vacuum) on 4 vCPUs (Intel Xeon).", "r²SCAN single point, 3 runs: from 15 s (8 atoms, 1,470 k-points) to 96 s (32 atoms, 81 k-points, cell with vacuum) on 16 vCPUs (AMD EPYC), summing to 2.1 min.", "r²SCAN single point (24 atoms, 98 k-points, cell with vacuum): 3 s on one H100 GPU.", "Together these used 2.3 vCPU-hours and 3 s of an H100.", "These runs were for 3 cuts of its faces together."]}}